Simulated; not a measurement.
{"defect": "C in place of Si (an antisite)", "place": "3.9 Å into the 4H-SiC from interface 2, the C face, (000-1), of 4H-SiC under nitrided SiO₂", "stack": "nitrided SiO₂ on the polar faces of 4H-SiC", "series": ["C on the Si site of 4H-SiC in a stack of nitrided SiO₂ on the polar faces of 4H-SiC, by its depth at interface 2, the C face, (000-1), of 4H-SiC under nitrided SiO₂"], "model": "The clean cell has 283 atoms and is 11.1 × 11.1 Å in the plane. It repeats 15 Å of 4H-SiC and 12 Å of amorphous SiO₂, with no vacuum. In the plane the 4H-SiC has r²SCAN's lattice constant (a = 3.078 Å). The film is one small, fully bonded network of about 2.3 g/cm³, which stands in for the glass. It has five N atoms near interface 1, but its band edges and permittivity are taken as the pure oxide's. Interface 1 has six Si–O and five Si–N bonds to the film, with one C adatom on three Si. Interface 2 has three C–Si and three C–O bonds to the film, with eight threefold N atoms in place of C. The cell is one of 48 networks that were annealed by switching bonds under a model of springs, with three H atoms on chosen sorts of site. The learned potential PET-MAD relaxed the lowest, and r²SCAN chose among eight for a low energy, a clean gap, a small field in the channel and a usual density. The cell was aged until 47 anneals and pushes with PET-MAD proposed nothing that r²SCAN put 0.01 eV lower. r²SCAN then relaxed its atoms and its period. A real interface has many local structures, and this is only one.", "method": "Plane-wave PAW DFT in our DFT code, with waves that fade out about a cutoff of 510 eV and end at 561, the one k-point (¼, ¼, ¼) and 0.01 eV of Gaussian smearing. The meta-GGA r²SCAN and the screened hybrid HSE06 each relaxed all the atoms, at a fixed lattice. The learned potential PET-MAD, which knows no charge, relaxed 54 starts near this site and proposed 12 forms. Rough neutral single points, and then the relaxed states' orbitals, suggested which charges could be stable with the Fermi level between about -0.3 and 3.4 eV on HSE06's scale below. No charge past ±4 was tried, nor past ±2 in a cell that differs from the clean one only by an O atom or an added H. r²SCAN relaxed the likeliest forms, and some that were built by rule, with the charge +2, +1, 0, −1 or −2. In each charge that it held, it also relaxed any new form among the lowest two that another learned potential found from those forms and 32 or more distortions. That search had two rounds, whose starts and forms are counted together, repeats included. The second had more and other distortions, and handed up to twice as many forms to r²SCAN. HSE06 relaxed the lowest of them and further starts, with the charge +2, +1, 0, −1 or −2. Each charge's lowest state was then solved again, in every functional, with a free spin and a search for lower electronic states. A charge counts only if it stays at the defect. Its periodic images are removed by this study's own solution of Komsa and Pasquarello's model, with a Gaussian charge and a fitted dipole between layers of calculated permittivity, lined up at the far atoms. As a check, HSE06 relaxed each state again in a cell of twice the area, without that search. A layer's band edges are calculated apart, in the same functional on a k-mesh, and lined up by the potential at its inner atoms. They are the bulk material's, and lack a thin layer's confinement, though a monolayer's are those of the lone sheet. A crystal's have r²SCAN's shift from spin–orbit coupling, which nothing else has, and a glass's lie in the tails of its bands. No energy has vibrations or temperature.", "known_errors": "Against 10 measured levels of dangling bonds at Si and SiC under SiO₂, HSE06 was 0.58 eV off on average (28% of the gap). That failed our check, as it did no better between like cases than predicting no change. On Si its +1/0 levels were on average 0.31 eV too low (28%), and its 0/−1 levels 0.13 eV too high (12%). On SiC those of a C adatom over a second-layer C, which may not be the measured centre, were 2.01 eV too high (62%). On the hollow site, which was tried afterwards, its +1/0 level was 0.43 eV too low (13%), and its 0/−1 level 0.92 eV too high (28%). Against 46 measured levels of main-group defects in bulk crystals, placed in the middle of such stacks' channels, HSE06 gave a value for 43, and was 0.13 eV off on average (7% of the gap). That missed our marks, but beat predicting no change between like cases. Against 24 measured levels of transition metals placed likewise, HSE06 was 0.18 eV off on average (13% of the gap). That passed our check. Against 9 measured levels in insulators, which are less surely assigned, HSE06 gave a value for 7, and was 0.54 eV off on average (8% of the insulator's calculated gap), mostly too low. That missed our marks, but beat predicting no change between like cases. Against 36 measured valence offsets at insulators, HSE06 was 0.73 eV off on average (36% of their size), mostly too low. That missed our marks, but beat predicting no change between like cases. HSE06's isotropic hyperfine couplings were a median of 22% from 9 measured ones. That missed our marks, but beat predicting no change between like cases. A 4×4 k-mesh moved r²SCAN's formation energies of seven defects by up to 0.03 eV (about 1%) in a stack on Si that is 12 Å wide, and a Si vacancy's by 0.18 eV (about 5%) in one of 11 Å. The search for forms had one round unless the method says two, and it can miss a lower one, above all in a glass. After one round, a harder search put some charge over 0.1 eV lower in r²SCAN in 18 of 70 random defects, by 0.55 eV on average (19% of those formation energies) and up to 1.3. After two, a third round did so in 8 of 50 others, by 0.47 eV on average (23% of those formation energies) and up to 1.0. A state with fewer than two unpaired electrons had our DFT code's light search for lower electronic states, and its standard one lowered none of 180 such states. In 139 defects, VASP's r²SCAN levels on the same structures differed by 0.02 eV on average (0.8% of the first layer's HSE06 gap).", "notes": ["At a level outside the gap of 4H-SiC, one of the two charges would in time give its carrier to those bands. It stays at the defect here, since this thin cell's gap is wider or its own atoms hold it."], "conventions": "Edges, levels and orbitals count from each functional's own valence edge of 4H-SiC, where that layer comes nearest to the defect. A formation energy has the Fermi level there, and exchanges atoms with graphite and Si. A solid element has its r²SCAN structure, a dense k-mesh, and no spin unless it's Cr, Mn, Fe, Co or Ni. Atoms keep their numbers in the clean stack. The near atoms' places count from the defect's centre, with z across the layers. Each is at its periodic image nearest that, so a bond may cross the cell's edge. An IAO charge is an atom's charge in our DFT code's intrinsic atomic orbitals. A distortion includes any shift of whole layers against each other, which so small a cell can exaggerate.", "the_site_in_the_clean_stack_in_HSE06": {"atoms": [{"atom": "Si60", "bonds_angstrom": ["C 1.887", "C 1.893", "C 1.902", "C 1.904"], "bond_angles_degrees": [107.8, 109.4, 109.6, 109.8, 109.9, 110.2], "iao_charge": 1.03}]}, "band_edges_eV": {"HSE06": {"4H-SiC": {"valence": 0.0, "conduction": 3.13}, "amorphous SiO₂": {"valence": -2.31, "conduction": 5.16}}, "HISS": {"4H-SiC": {"valence": 0.0, "conduction": 3.67}, "amorphous SiO₂": {"valence": -2.66, "conduction": 5.88}}, "TASK": {"4H-SiC": {"valence": 0.0, "conduction": 2.96}, "amorphous SiO₂": {"valence": -2.14, "conduction": 6.35}}, "r²SCAN": {"4H-SiC": {"valence": 0.0, "conduction": 2.6}, "amorphous SiO₂": {"valence": -1.88, "conduction": 4.48}}, "G₀W₀ from HSE06, in the bulk crystal, on HSE06's scale, with no like correction to the defect's levels": {"known_error": "G₀W₀'s edges aren't shown to be better than the hybrids'. It has no vertex terms or vibrations, its gap of Si is 1.41 eV, or 26% over the 1.12 measured at room temperature, and a start from r²SCAN made seven crystals' gaps 6 to 15% narrower.", "4H-SiC": {"valence": -0.68, "conduction": 3.01}}}, "lowest held charges as the Fermi level rises through the gap of 4H-SiC": {"HSE06": ["0"], "HISS": ["+1", "0"], "TASK": ["0", "−2"], "r²SCAN": ["0"]}, "charge_transition_levels": [{"charges": "+1/0", "eV": {"HSE06": -0.28, "HISS": 0.03, "TASK": -0.5, "r²SCAN": -0.44}, "against 4H-SiC": {"under the valence edge": ["HSE06", "TASK", "r²SCAN"], "in the gap": ["HISS"]}, "in_HSE06": {"both_charges_can_be_the_lowest": true, "mass_weighted_distortion_angstrom_root_u": 3.4, "note": "The two charges differ in their bonds, so the distortion and any relaxation energy include that rebonding, which may have a barrier.", "from the edges of 4H-SiC, eV": {"over_valence": -0.28, "under_conduction": 3.41}, "from the edges of amorphous SiO₂, eV": {"over_valence": 2.04, "under_conduction": 5.43}, "at the fixed atoms of charge +1": {"vertical_level_eV": 1.32, "relaxation_energy_eV": 1.6}, "eV in a cell of twice the area": -0.3}}, {"charges": "0/−1", "eV": {"HSE06": 3.71, "HISS": 4.12, "TASK": 3.23, "r²SCAN": 3.1}, "against 4H-SiC": {"over the conduction edge": ["HSE06", "HISS", "TASK", "r²SCAN"]}, "in_HSE06": {"both_charges_can_be_the_lowest": false, "mass_weighted_distortion_angstrom_root_u": 2.8, "note": "The two charges differ in their bonds, so the distortion and any relaxation energy include that rebonding, which may have a barrier.", "from the edges of 4H-SiC, eV": {"over_valence": 3.71, "under_conduction": -0.58}, "from the edges of amorphous SiO₂, eV": {"over_valence": 6.02, "under_conduction": 1.45}, "at the fixed atoms of charge −1": {"vertical_level_eV": 2.19, "relaxation_energy_eV": 1.52}, "eV in a cell of twice the area": 3.71}}, {"charges": "0/−2", "eV": {"HSE06": 3.36, "HISS": 3.79, "TASK": 2.94, "r²SCAN": 2.87}, "against 4H-SiC": {"over the conduction edge": ["HSE06", "HISS", "r²SCAN"], "in the gap": ["TASK"]}, "in_HSE06": {"both_charges_can_be_the_lowest": true, "mass_weighted_distortion_angstrom_root_u": 3.8, "note": "The two charges differ in their bonds, so the distortion and any relaxation energy include that rebonding, which may have a barrier.", "from the edges of 4H-SiC, eV": {"over_valence": 3.36, "under_conduction": -0.23}, "from the edges of amorphous SiO₂, eV": {"over_valence": 5.68, "under_conduction": 1.79}, "eV in a cell of twice the area": 3.38}}, {"charges": "−1/−2", "eV": {"HSE06": 3.02, "HISS": 3.45, "TASK": 2.65, "r²SCAN": 2.65}, "against 4H-SiC": {"in the gap": ["HSE06", "HISS", "TASK"], "over the conduction edge": ["r²SCAN"]}, "in_HSE06": {"both_charges_can_be_the_lowest": false, "mass_weighted_distortion_angstrom_root_u": 1.4, "from the edges of 4H-SiC, eV": {"over_valence": 3.02, "under_conduction": 0.12}, "from the edges of amorphous SiO₂, eV": {"over_valence": 5.33, "under_conduction": 2.14}, "at the fixed atoms of charge −1": {"vertical_level_eV": 3.75, "relaxation_energy_eV": 0.73}, "at the fixed atoms of charge −2": {"vertical_level_eV": 2.02, "relaxation_energy_eV": 1.0}, "eV in a cell of twice the area": 3.05}}], "U = E(q+1) + E(q−1) − 2E(q), in eV, by q": {"0": {"HSE06": 3.99, "HISS": 4.1, "TASK": 3.73, "r²SCAN": 3.54}, "−1": {"HSE06": -0.69, "HISS": -0.67, "TASK": -0.57, "r²SCAN": -0.45}}, "charge_states": [{"charge": "+1", "formation_energy_eV": {"HSE06": 4.28, "HISS": 4.33, "r²SCAN": 4.49}, "in_HSE06": {"net_spin_moment_mu_B": 1, "atoms": [{"atom": "C284", "bonds_angstrom": {"C44": 1.515, "C39": 1.525, "C75": 1.544}, "bond_angles_degrees": [118.2, 119.0, 119.8], "iao_charge": 0.18}, {"atom": "C45", "bonds_angstrom": {"Si52": 1.847, "Si59": 1.851, "Si30": 1.87}, "bond_angles_degrees": [114.6, 117.9, 118.1], "iao_charge": -0.86, "iao_charge_in_the_clean_stack": -1.08}], "new_bonds_angstrom": {"C39–C284": 1.53, "C44–C284": 1.52, "C75–C284": 1.54}, "largest_move_of_a_host_atom_angstrom": {"within 5 Å": 0.3, "beyond": 0.09}, "hirshfeld_spins": {"C45": 0.52}, "hyperfine_couplings_MHz": [{"atom": "C45", "isotope": "C-13", "isotropic": 71.2, "principal_values": [12.2, 12.5, 189.0]}, {"atom": "C36", "isotope": "C-13", "isotropic": 28.7, "principal_values": [22.9, 23.0, 40.4]}, {"atom": "Si52", "isotope": "Si-29", "isotropic": 32.0, "principal_values": [31.1, 31.6, 33.2]}, {"atom": "Si30", "isotope": "Si-29", "isotropic": 31.3, "principal_values": [30.5, 31.0, 32.4]}], "localised_orbitals": [{"eV": 1.21, "spin": "down", "filling": 0.0, "share_on_the_near_atoms": 0.69, "largest_shares": {"C45": 0.3, "C284": 0.12, "C44": 0.05}}, {"eV": 2.07, "spin": "up", "filling": 0.0, "share_on_the_near_atoms": 0.76, "largest_shares": {"C284": 0.34, "C44": 0.06, "C39": 0.05}}, {"eV": 2.37, "spin": "down", "filling": 0.0, "share_on_the_near_atoms": 0.65, "largest_shares": {"C284": 0.22, "C45": 0.2}}], "included_correction_for_periodic_images_eV": 0.08, "near_atoms_angstrom": {"C284": [-0.32, 0.32, 0.15], "C44": [-1.5, -0.34, -0.54], "C39": [0.32, 1.53, -0.52], "C75": [-0.09, 0.08, 1.66], "C45": [1.49, -1.44, -0.73], "Si57": [-2.07, -2.16, 0.06], "Si46": [2.11, 2.14, 0.08], "Si90": [1.26, -1.2, 2.46], "Si24": [0.44, 1.67, -2.5], "Si29": [-1.67, -0.44, -2.55], "Si84": [0.42, 1.74, 2.51], "Si49": [-3.0, 0.79, 0.07], "Si55": [-0.9, 2.97, 0.08], "Si89": [-1.74, -0.48, 2.53], "Si30": [1.25, -1.23, -2.58], "Si59": [0.87, -3.0, 0.05], "Si52": [3.03, -0.76, 0.02]}}, "change of HSE06's formation energy in a cell of twice the area, eV": 0.01, "higher_forms_without_the_electronic_search": {"r²SCAN": [{"eV_higher": 0.07, "net_spin_moment_mu_B": 1, "new_bonds_angstrom": {"C39–C284": 1.56, "C44–C284": 1.54, "C45–C284": 1.55}}, {"eV_higher": 0.22, "net_spin_moment_mu_B": 1, "new_bonds_angstrom": {"C44–C284": 1.54, "C45–C284": 1.54, "C75–C284": 1.55}}, {"eV_higher": 0.27, "net_spin_moment_mu_B": 1, "new_bonds_angstrom": {"C39–C284": 1.55, "C45–C284": 1.54, "C75–C284": 1.56}}]}}, {"charge": "0", "formation_energy_eV": {"HSE06": 4.01, "HISS": 4.36, "r²SCAN": 4.05}, "in_HSE06": {"net_spin_moment_mu_B": 0, "atoms": [{"atom": "C284", "bonds_angstrom": {"C44": 1.664, "C39": 1.671, "C45": 1.677, "C75": 1.695}, "bond_angles_degrees": [108.3, 108.7, 109.4, 110.1, 110.1, 110.2], "iao_charge": 0.09}], "new_bonds_angstrom": {"C39–C284": 1.67, "C44–C284": 1.66, "C45–C284": 1.68, "C75–C284": 1.69}, "largest_move_of_a_host_atom_angstrom": {"within 5 Å": 0.23, "beyond": 0.08}, "included_correction_for_periodic_images_eV": 0.0, "near_atoms_angstrom": {"C284": [0.0, 0.0, 0.0], "C44": [-1.51, -0.41, -0.57], "C39": [0.38, 1.53, -0.55], "C45": [1.14, -1.1, -0.54], "C75": [0.0, 0.0, 1.69], "Si30": [1.19, -1.18, -2.48], "Si57": [-2.09, -2.17, 0.03], "Si55": [-0.85, 2.89, 0.06], "Si49": [-2.93, 0.74, 0.05], "Si59": [0.82, -2.91, 0.07], "Si52": [2.94, -0.72, 0.04], "Si46": [2.12, 2.16, 0.05], "Si84": [0.42, 1.69, 2.48], "Si24": [0.46, 1.69, -2.49], "Si89": [-1.69, -0.49, 2.5], "Si90": [1.27, -1.22, 2.5], "Si29": [-1.68, -0.47, -2.53]}}, "change of HSE06's formation energy in a cell of twice the area, eV": -0.02}, {"charge": "−1", "formation_energy_eV": {"HSE06": 7.72, "HISS": 8.48, "r²SCAN": 7.15}, "in_HSE06": {"net_spin_moment_mu_B": 1, "atoms": [{"atom": "C284", "bonds_angstrom": {"C44": 1.575, "C39": 1.581, "C45": 1.584}, "bond_angles_degrees": [118.0, 119.8, 119.8], "iao_charge": -0.03}], "new_bonds_angstrom": {"C39–C284": 1.58, "C44–C284": 1.58, "C45–C284": 1.58}, "largest_move_of_a_host_atom_angstrom": {"within 5 Å": 0.22, "beyond": 0.04}, "hirshfeld_spins": {"C284": 0.39, "C75": 0.09}, "hyperfine_couplings_MHz": [{"atom": "C284", "isotope": "C-13", "isotropic": 129.7, "principal_values": [76.2, 76.3, 236.7]}, {"atom": "C75", "isotope": "C-13", "isotropic": 75.5, "principal_values": [66.0, 66.0, 94.5]}, {"atom": "Si29", "isotope": "Si-29", "isotropic": -47.4, "principal_values": [-51.3, -45.7, -45.2]}, {"atom": "Si24", "isotope": "Si-29", "isotropic": -40.7, "principal_values": [-44.7, -39.2, -38.3]}], "localised_orbitals": [{"eV": 0.83, "spin": "up", "filling": 1.0, "share_on_the_near_atoms": 0.63, "largest_shares": {"C75": 0.31, "C284": 0.07}}, {"eV": 1.19, "spin": "down", "filling": 1.0, "share_on_the_near_atoms": 0.64, "largest_shares": {"C75": 0.42}}, {"eV": 2.31, "spin": "up", "filling": 1.0, "share_on_the_near_atoms": 0.72, "largest_shares": {"C284": 0.28, "C75": 0.17}}, {"eV": 3.68, "spin": "down", "filling": 0.0, "share_on_the_near_atoms": 0.56, "largest_shares": {"C284": 0.18, "C75": 0.06, "Si29": 0.04, "Si30": 0.04}}], "included_correction_for_periodic_images_eV": 0.05, "near_atoms_angstrom": {"C284": [0.0, 0.0, -0.53], "C39": [0.38, 1.53, -0.66], "C45": [1.14, -1.1, -0.65], "C44": [-1.51, -0.41, -0.7], "C75": [0.0, -0.02, 2.04], "Si59": [0.81, -2.88, 0.06], "Si55": [-0.84, 2.87, 0.04], "Si49": [-2.9, 0.72, 0.03], "Si57": [-2.08, -2.15, 0.02], "Si52": [2.91, -0.72, 0.03], "Si46": [2.09, 2.14, 0.04], "Si84": [0.41, 1.66, 2.55], "Si30": [1.19, -1.19, -2.57], "Si89": [-1.66, -0.48, 2.56], "Si90": [1.24, -1.2, 2.57], "Si24": [0.47, 1.7, -2.56], "Si29": [-1.7, -0.49, -2.61]}}, "change of HSE06's formation energy in a cell of twice the area, eV": -0.02, "higher_forms_without_the_electronic_search": {"r²SCAN": [{"eV_higher": 0.05, "net_spin_moment_mu_B": 1, "new_bonds_angstrom": {"C39–C284": 1.58, "C44–C284": 1.58, "C75–C284": 1.59}}, {"eV_higher": 0.25, "net_spin_moment_mu_B": 1, "new_bonds_angstrom": {"C44–C284": 1.59, "C45–C284": 1.59, "C75–C284": 1.59}}, {"eV_higher": 0.4, "net_spin_moment_mu_B": 1, "new_bonds_angstrom": {"C39–C284": 1.59, "C45–C284": 1.59, "C75–C284": 1.59}}]}}, {"charge": "−2", "formation_energy_eV": {"HSE06": 10.74, "HISS": 11.93, "r²SCAN": 9.79}, "in_HSE06": {"net_spin_moment_mu_B": 0, "atoms": [{"atom": "C284", "bonds_angstrom": {"C44": 1.604, "C39": 1.613, "C45": 1.619}, "bond_angles_degrees": [117.9, 119.2, 119.2], "iao_charge": -0.23}], "new_bonds_angstrom": {"C39–C284": 1.61, "C44–C284": 1.6, "C45–C284": 1.62}, "largest_move_of_a_host_atom_angstrom": {"within 5 Å": 0.19, "beyond": 0.06}, "localised_orbitals": [{"eV": 1.63, "spin": "both", "filling": 1.0, "share_on_the_near_atoms": 0.63, "largest_shares": {"C75": 0.43}}, {"eV": 2.16, "spin": "both", "filling": 1.0, "share_on_the_near_atoms": 0.74, "largest_shares": {"C284": 0.28, "C75": 0.09, "Si30": 0.04, "C39": 0.04}}], "included_correction_for_periodic_images_eV": 0.26, "near_atoms_angstrom": {"C284": [0.01, 0.0, -0.86], "C39": [0.39, 1.56, -0.67], "C44": [-1.53, -0.42, -0.71], "C45": [1.16, -1.12, -0.65], "C75": [0.0, -0.02, 2.07], "Si55": [-0.83, 2.86, 0.04], "Si49": [-2.89, 0.71, 0.03], "Si57": [-2.07, -2.14, 0.01], "Si59": [0.82, -2.87, 0.06], "Si46": [2.09, 2.14, 0.04], "Si52": [2.9, -0.72, 0.02], "Si30": [1.14, -1.13, -2.53], "Si24": [0.46, 1.63, -2.53], "Si84": [0.42, 1.65, 2.55], "Si89": [-1.65, -0.48, 2.56], "Si90": [1.24, -1.2, 2.56], "Si29": [-1.66, -0.49, -2.59]}}, "change of HSE06's formation energy in a cell of twice the area, eV": 0.02, "higher_forms_without_the_electronic_search": {"r²SCAN": [{"eV_higher": 0.54, "net_spin_moment_mu_B": 0, "new_bonds_angstrom": {"C39–C284": 1.6, "C44–C284": 1.6, "C75–C284": 1.6}}, {"eV_higher": 0.72, "net_spin_moment_mu_B": 0, "new_bonds_angstrom": {"C44–C284": 1.61, "C45–C284": 1.62, "C75–C284": 1.6}}]}}], "to_add_to_HSE06's_formation_energies_eV": {"with Si from 4H-SiC that is in equilibrium with the element C": -0.55, "with C from 4H-SiC that is in equilibrium with the element Si": 0.55}, "HSE06's levels beyond that range, without the electronic search, eV": {"+2/+1": -0.44}, "charges_tried_and_not_held": {"r²SCAN": {"+2": "a hole lay in the stack's own filled states, wholly or in part"}}, "agreement_of_the_functionals": {"formation_energies_of_one_sign": "4 of 4"}, "run_times": ["r²SCAN relaxation in our DFT code, 15 runs (283 atoms): 42 to 407 s each on 16 vCPUs (AMD EPYC, AMD EPYC 9755, Intel Xeon, Intel Xeon 6975P-C).", "search of the defect's forms with the learned potential PET-MAD, 2 runs (283 atoms): 313 to 482 s each on 16 vCPUs (Intel Xeon).", "r²SCAN single point with a search for lower states in our DFT code (283 atoms): 96 s on 16 vCPUs (AMD EPYC).", "r²SCAN rough single points on the proposed forms in our DFT code, 2 runs (283 atoms): 50 to 194 s each on 16 vCPUs (AMD EPYC, Intel Xeon).", "relaxations with a learned potential, and not DFT, 10 runs (283 atoms): 5 to 19 s each on one shared H100.", "r²SCAN single point with a search for lower states in our DFT code, 6 runs (283 atoms): 11 to 20 s each on one H100.", "r²SCAN relaxation in our DFT code, 10 runs (283 atoms): 11 to 32 s each on one H100.", "HSE06 relaxation in our DFT code (283 atoms): 272 s on 16 vCPUs (AMD EPYC).", "HSE06 single point with a search for lower states in our DFT code, 9 runs (283 atoms): 34 to 49 s each on one H100.", "HSE06 relaxation in our DFT code, 9 runs (283 to 566 atoms): 15 to 64 s each on one H100.", "HISS single point with a search for lower states in our DFT code, 4 runs (283 atoms): 46 to 54 s each on one H100.", "HISS single point with a search for lower states in our DFT code (283 atoms): 56 s on one H200.", "TASK single point with a search for lower states in our DFT code, 4 runs (283 atoms): 11 to 19 s each on one H100.", "TASK single point with a search for lower states in our DFT code (283 atoms): 86 s on 16 vCPUs (AMD EPYC).", "HSE06 relaxation in our DFT code (566 atoms): 36 s on one H200."]}